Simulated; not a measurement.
{"formula": "C18H6Mg3O12", "space_group": "R-3", "property": "Seebeck coefficient against doping and temperature", "of": {"carriers": "electrons"}, "method": {"name": "Boltzmann equation at a constant relaxation time, on HSE06's bands with spin–orbit coupling, as our own script fitted them to its levels and r²SCAN's", "program": "The DFT code and BoltzTraP2 26.3.1", "known_error": "In our only tests with gaps over 1 eV in r²SCAN, on three oxides and TiCoSb, whose gaps reach 2.2 eV, it fell short of all 14 measured coefficients, typically by a third."}, "notes": ["BoltzTraP2 interpolated the bands from 466 k-points that symmetry leaves distinct, and misses further points near the edges by about 2 meV.", "Each mass is that of one parabolic band with as many electrons and the same conductivity or Seebeck coefficient.", "The values without an axis are for grains of all orientations side by side.", "While one sign of carrier conducts, the coefficient depends on how the relaxation time changes with energy, and not on its length. The second set of values has scattering in proportion to the density of states, which in doped crystals missed measurements by more, nearly always falling short, and sometimes had the wrong sign.", "Doping only moves the Fermi level in the static crystal's bands, which is crude at 10²¹ per cm³. Phonon drag and polarons are left out, and whether the crystal can be so doped or so heated isn't calculated.", "The remaining notes are on the crystal's structure and ground state.", "The gap in r²SCAN+rVV10 is typically 20 to 30% too narrow, by our tests."], "caution": "Some of these results are doubtful; see the notes after them.", "values": {"seebeck_coefficient_microvolt_per_K": null}, "structure": {"cell": {"a": 8.488, "c": 17.841}, "sites": [["Mg", "3a", 0, 0, 0], ["Mg", "6c", 0, 0, 0.1619], ["H", "18f", 0.0038, 0.2934, 0.41], ["C", "18f", 0.0017, 0.1649, 0.4059], ["C", "18f", 0.0022, 0.1653, 0.5938], ["C", "18f", 0.0021, 0.3294, 0.9123], ["O", "18f", 0.0024, 0.2, 0.2197], ["O", "18f", 0.0034, 0.1815, 0.9233]], "relaxed_in": "r²SCAN+rVV10", "starting_structure": "a measured one from the Crystallography Open Database"}, "ground_state": {"method": "r²SCAN+rVV10", "program": "dft", "energy_above_hull_meV_per_atom": 174, "magnetic_order": "none"}, "notes_on_the_results": {"notes": ["The fit to HSE06's levels misses by more than our check allows. So the figures are only a guide, and aren't counted as this crystal's values.", "The bands are r²SCAN's, corrected by a fit to HSE06's own levels at 61 k-points. Near the edges the fit misses a point that is left out of it by about 48 meV, on average.", "The bands have a gap of 4.31 eV, against a gap of 3.54 eV in r²SCAN with spin–orbit coupling.", "Within 0.3 eV of their bottom, the conduction bands have minima at the zone-boundary point k = (0.5, 0, 0.5) (one valley). Here k is in the reciprocal axes of the conventional cell. Near the valence band's top the fit misses one of HSE06's own levels by 205 meV. Valleys with a barrier of under 15 meV between them count as one.", "The highest power factor is sought among the dopings of 10¹⁷ to 10²¹ per cm³ that give the coefficient the carriers' own sign, and leave the Fermi level within 0.5 eV of the gap. At 900 K it is still rising at one of those limits.", "The remaining notes are on the crystal's structure and ground state.", "The crystal's relaxation began in space group P-1 with 39 atoms in the primitive cell, and ended within 0.03 Å of the higher symmetry of space group R-3."]}, "run_times": {"this_property": ["r²SCAN single point, 2 runs (39 atoms): 8 s (3×3×3 k-mesh) and 20 s (5×5×5 k-mesh) on 16 vCPUs (AMD EPYC).", "r²SCAN single point with band energies, 3 runs (39 atoms, 3×3×3 k-mesh): from 12 s (bands at 45 k-points) to 18 s (bands at 126 k-points) on 16 vCPUs (AMD EPYC), summing to 46 s.", "r²SCAN+SOC single point with band energies, 10 runs (39 atoms, 3×3×3 k-mesh): from 32 s (bands at 7 k-points) to 2.5 min (bands at 57 k-points) on 16 vCPUs, summing to 11 min.", "Gaussian-process model of a hybrid's correction to the bands, 5 runs: 2 to 5 s each on 4 vCPUs (AMD EPYC), summing to 20 s.", "HSE06+SOC single point with band energies, 5 runs (39 atoms, 12 k-points, light settings): from 3.5 min to 3.9 min (both of those: bands at 12 k-points) on 32 vCPUs (Intel Xeon), summing to 18 min.", "BoltzTraP2, band interpolation and Boltzmann transport (39 atoms, 15 bands, 466 irreducible k-points): 8 s on 4 vCPUs (AMD EPYC).", "BoltzTraP2, band interpolation and search for valleys (39 atoms, 15 bands, 466 irreducible k-points): 4 s on 4 vCPUs (AMD EPYC).", "Together these used 13 vCPU-hours."]}}